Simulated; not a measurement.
{"title": "Infrared bands of the groups that end AlN(10-10), with one OH on each top Al and one H on each top N", "sort": "a face's ending", "surface": "AlN(10-10), with one OH on each top Al and one H on each top N", "series": [{"series": "faces that are ended with OH", "what_changes": "the surface", "here": "AlN(10-10), with one OH on each top Al and one H on each top N"}], "method": {"structures": "The slab was cut from the bulk crystal, with 4 bilayers and the same ending on its back. That and the lowest 2 bilayers are held. The best arrangements from annealing with the learned potential PET-MAD-S were at most 0.01 eV lower in DFT. r²SCAN+rVV10 in our DFT code relaxed the slab. The periodic cell is 10.56 by 9.95 Å at 118°, with about 10 Å of vacuum along z. For this record each method relaxed all but the 66 held atoms again, in that same cell, by our quasi-Newton optimiser on VASP's forces, to 0.015 eV/Å unless a doubt says otherwise.", "dft": "Plane-wave PAW DFT in VASP 6.6.1, with a cutoff of 520 eV, the Γ point alone, Gaussian smearing of 0.01 eV, a dipole correction, and no spin unless a note says so. A value is r²SCAN+rVV10's unless it names another method.", "vibrations": "Each method's force constants are from central differences of its forces, at ±0.03 Å, or ±0.015 Å for an H on C, N, O, F or another H. Only the atoms whose positions are listed move: the top's ending groups, and usually the atoms that hold them. The others are held in place, and atoms that a translation of the slab relates share their constants.", "bands": "A band gathers nearby modes with one assignment, and gives their summed intensity and their mean wavenumber, weighted by the intensities of r²SCAN+rVV10's modes. Another method's modes, and those with every moving H replaced by D, are matched by overlap, and left out where that is poor. Modes under 300 cm⁻¹ aren't given, nor the slab's own, nor most that are dark because like groups move out of phase. A band's coupling is the kinetic energy that the held neighbours would have as free masses, as a share of its own. It's stated from 4%, where the band is less sure, and the band is left out from 8%, or from 30% for a ligand's own motion. Some that are given still lie among the slab's own phonons, and would mix with them.", "assignments": "Our code makes the assignments, by each bond's share of the potential energy and the bends' kinetic energies. Shares are rough for bends, and for bonds in a ring or a bridge, so a name with a share under half is unsure too. “On” lists a group's bonded neighbours, and a dash says nothing of a bond's order. Symmetric and antisymmetric compare a bridge's bonds to like atoms, and otherwise the like bonds of the atom that is named first. A skeletal bend changes the directions of the named atom's bonds to heavy atoms. Its share is scaled down above 1100 cm⁻¹, where such motion is mostly recoil. A group is called hydrogen-bonded if its H points towards a C, N, O or F within 2.2 Å, and weakly so within 2.6 Å. Those limits are 2.3 and 2.9 Å for a heavier chalcogen or halogen, and 1.8 and 2.05 Å for a hydride. A force constant is the Cartesian one between the bond's two atoms, along the bond, and not a valence one.", "intensities": "An intensity is the usual double-harmonic one, per mole of cells, for only the named directions of the field. The normal one is from the slope of the whole cell's dipole, so it includes the slab's screening, and is that for a field in the vacuum. That slope is found from the forces in fields of ±0.1 V/Å. The in-plane one sums both directions, from PBEsol's Born charges by perturbation theory, with no dipole correction. These are rough on so few k-points, and what their sum misses zero by is taken off the slab's own heavy atoms. ", "anharmonicity": "“With anharmonicity” is an estimate for stretches of H, which takes each bond as a Morse oscillator whose exponent is from DFT's forces at ±0.06 Å, with one exponent for all of a carbon's H. It's rough for hydrogen-bonded groups."}, "known_errors": ["Against 31 measured bands of groups on semiconductors, r²SCAN+rVV10's wavenumbers (with anharmonicity for stretches of H, and otherwise harmonic) are a median 0.6% off, or 12 cm⁻¹, with 12 too high. 30 are within 6%, and the worst is 7% off. Of 23 differences of 20 cm⁻¹ or more between like bands, 23 have the right sign, and their median error is 30%. That passed our marks, which were a median of 2.5%, nine in ten within 6%, four signs in five, and differences to 50%.", "Intensities weren't checked on surfaces. In 21 measured bands of 8 small gases, r²SCAN+rVV10's are a median 18% off, and lie between 0.7 and 1.6 times the measured ones, which are themselves unsure by 10 to 20%.", "On 10 structures, letting one more shell of atoms move moved the bands above 1200 cm⁻¹ by a median of under 0.1% (at most 0.9%), and moved or split the lower ones by a median 0.7% (at most 7.4%). The former's intensities of over 10 km/mol changed by a median of under 1% (at most 87%).", "On 10 structures, a cutoff of 800 eV with finer grids (or on a metal a finer k-mesh and semicore shells) moved the bands above 1200 cm⁻¹ by a median 0.4% (at most 0.9%), and moved or split the lower ones by a median 0.2% (at most 2.1%). The former's intensities of over 10 km/mol changed by a median 3% (at most 25%).", "Wavenumbers are unscaled, and are for this one structure at rest, with its periodic images moving in phase. Overtones, Fermi resonances, line widths, temperature, other conformers and sites, and coupling to groups that are held are all left out."], "on_this_surface": {"moving_atoms": "Al₆N₆H₁₂O₆", "modes_given": "44 of 90", "bands": [{"assignment": "O–H stretch of weakly hydrogen-bonded OH on Al", "at": "O97 O99 O101 O103 O105 O107", "modes": 6, "harmonic_per_cm": {"r²SCAN+rVV10": 3749, "rev-vdW-DF2": 3615, "PBEsol": 3615}, "range_per_cm": [3749, 3761], "with_anharmonicity_per_cm": 3558, "harmonic_with_D_per_cm": 2730, "normal_intensity_km_per_mol": {"r²SCAN+rVV10": 85, "rev-vdW-DF2": 77, "PBEsol": 75}, "in_plane_intensity_km_per_mol": {"PBEsol": 1000}, "bond_Å": {"r²SCAN+rVV10": 0.965, "rev-vdW-DF2": 0.976, "PBEsol": 0.977}, "force_constant_eV_per_Å2": 48.4, "hydrogen_bond": "2.35 Å from H to O"}, {"assignment": "N–H stretch of weakly hydrogen-bonded NH on three Al", "at": "N91 N92 N93 N94 N95 N96", "modes": 6, "harmonic_per_cm": {"r²SCAN+rVV10": 3337, "rev-vdW-DF2": 3220, "PBEsol": 3208}, "range_per_cm": [3332, 3337], "with_anharmonicity_per_cm": 3171, "harmonic_with_D_per_cm": 2437, "normal_intensity_km_per_mol": {"r²SCAN+rVV10": 93, "rev-vdW-DF2": 100, "PBEsol": 130}, "in_plane_intensity_km_per_mol": {"PBEsol": 910}, "bond_Å": {"r²SCAN+rVV10": 1.028, "rev-vdW-DF2": 1.039, "PBEsol": 1.041}, "force_constant_eV_per_Å2": 36.8, "hydrogen_bond": "2.23 Å from H to O"}, {"assignment": "bend of NH on three Al", "at": "N91 N92 N93 N94 N95 N96", "modes": 10, "harmonic_per_cm": {"r²SCAN+rVV10": 939, "rev-vdW-DF2": 926, "PBEsol": 920}, "range_per_cm": [934, 1027], "harmonic_with_D_per_cm": 716, "normal_intensity_km_per_mol": {"r²SCAN+rVV10": 21, "rev-vdW-DF2": 15, "PBEsol": 16}, "in_plane_intensity_km_per_mol": {"PBEsol": 2700}}, {"assignment": "bend of OH on Al", "at": "O97 O99 O101 O103 O105 O107", "share_percent": 67, "mixed_with": "Al–O stretch of OH on Al (18%)", "modes": 6, "harmonic_per_cm": {"r²SCAN+rVV10": 854, "rev-vdW-DF2": 847, "PBEsol": 851}, "range_per_cm": [793, 854], "harmonic_with_D_per_cm": 625, "normal_intensity_km_per_mol": {"r²SCAN+rVV10": 76, "rev-vdW-DF2": 120, "PBEsol": 130}, "in_plane_intensity_km_per_mol": {"PBEsol": 640}}, {"assignment": "Al–O stretch of OH on Al", "at": "O97 O99 O101 O103 O105 O107", "share_percent": 76, "modes": 1, "harmonic_per_cm": {"r²SCAN+rVV10": 807, "rev-vdW-DF2": 777, "PBEsol": 779}, "harmonic_with_D_per_cm": 818, "normal_intensity_km_per_mol": {"r²SCAN+rVV10": 400, "rev-vdW-DF2": 320, "PBEsol": 290}, "in_plane_intensity_km_per_mol": {"PBEsol": 360}, "bond_Å": {"r²SCAN+rVV10": 1.736, "rev-vdW-DF2": 1.752, "PBEsol": 1.749}, "force_constant_eV_per_Å2": 19.2}, {"assignment": "antisymmetric Al–N stretch of NH on three Al", "at": "N91 N92 N93 N94 N95 N96", "modes": 9, "harmonic_per_cm": {"r²SCAN+rVV10": 655, "rev-vdW-DF2": 642, "PBEsol": 637}, "range_per_cm": [649, 687], "harmonic_with_D_per_cm": 609, "normal_intensity_km_per_mol": {"r²SCAN+rVV10": 1.9, "rev-vdW-DF2": 3.9, "PBEsol": 4.3}, "in_plane_intensity_km_per_mol": {"PBEsol": 2000}, "bond_Å": {"r²SCAN+rVV10": 1.889, "rev-vdW-DF2": 1.894, "PBEsol": 1.893}, "force_constant_eV_per_Å2": 9.4}, {"assignment": "torsion of OH on Al", "at": "O97 O99 O101 O103 O105 O107", "share_percent": 73, "coupling_percent": 5, "modes": 6, "harmonic_per_cm": {"r²SCAN+rVV10": 512, "rev-vdW-DF2": 506, "PBEsol": 512}, "range_per_cm": [512, 535], "harmonic_with_D_per_cm": 375, "normal_intensity_km_per_mol": {"r²SCAN+rVV10": 16, "rev-vdW-DF2": 7.0, "PBEsol": 0.1}, "in_plane_intensity_km_per_mol": {"PBEsol": 150}}], "strongest_left_out_for_their_coupling": ["antisymmetric Al–N stretch of NH on three Al", "symmetric Al–N stretch of NH on three Al", "skeletal bend at NH on three Al"], "agreement": "rev-vdW-DF2's wavenumbers lie a mean 2.3% below r²SCAN+rVV10's, and it agrees on the order of 6 of 6 pairs of bands 20 to 200 cm⁻¹ apart. PBEsol's wavenumbers lie a mean 2.3% below r²SCAN+rVV10's, and it agrees on the order of 6 of 6 pairs of bands 20 to 200 cm⁻¹ apart.", "positions_Å": "Al85 -2.14 7.29 15.91; Al86 -10.35 2.90 15.91; Al87 0.60 8.75 15.91; Al88 -7.61 4.37 15.91; Al89 -13.09 1.44 15.91; Al90 -4.87 5.83 15.91; N91 -3.03 8.96 15.82; N92 -11.24 4.58 15.82; N93 -0.29 10.42 15.82; N94 -8.50 6.04 15.82; N95 -13.98 3.11 15.82; N96 -5.76 7.50 15.82; O97 -1.94 6.73 17.54; H98 -1.23 7.13 18.06; O99 -10.15 2.34 17.54; H100 -9.44 2.74 18.06; O101 0.80 8.19 17.54; H102 1.51 8.59 18.06; O103 -7.42 3.80 17.54; H104 -6.71 4.20 18.06; O105 -12.89 0.88 17.54; H106 -12.18 1.28 18.06; O107 -4.68 5.27 17.54; H108 -3.97 5.66 18.06; H109 -3.23 9.31 16.77; H110 -11.44 4.92 16.77; H111 -0.49 10.77 16.77; H112 -8.70 6.38 16.77; H113 -14.18 3.46 16.77; H114 -5.96 7.85 16.77"}, "run_times": ["r²SCAN+rVV10 relaxation in VASP, after a rough warm-up in PBEsol (132 atoms): 1,524 s on 32 vCPUs (Intel Xeon).", "r²SCAN+rVV10 force constants and dipole derivatives by finite differences in VASP, after a rough warm-up in PBEsol, 2 runs (132 atoms): 2,199 to 3,048 s each on 32 vCPUs (AMD EPYC).", "r²SCAN+rVV10 forces in two fields along the normal in VASP, after a rough warm-up in PBEsol (132 atoms): 444 s on 32 vCPUs (AMD EPYC).", "rev-vdW-DF2 relaxation in VASP, after a rough warm-up in PBEsol (132 atoms): 1,550 s on 16 vCPUs (AMD EPYC).", "rev-vdW-DF2 force constants and dipole derivatives by finite differences in VASP, after a rough warm-up in PBEsol, 2 runs (132 atoms): 1,587 to 2,198 s each on 16 vCPUs (AMD EPYC).", "rev-vdW-DF2 forces in two fields along the normal in VASP, after a rough warm-up in PBEsol (132 atoms): 554 s on 16 vCPUs (AMD EPYC).", "PBEsol relaxation in VASP, after a rough warm-up in PBEsol (132 atoms): 572 s on 16 vCPUs (Intel Xeon).", "PBEsol force constants and dipole derivatives by finite differences in VASP, after a rough warm-up in PBEsol, 2 runs (132 atoms): 472 to 698 s each on 16 vCPUs (AMD EPYC, Intel Xeon).", "PBEsol Born charges by perturbation theory in VASP, after a rough warm-up in PBEsol (132 atoms): 2,878 s on 16 vCPUs (AMD EPYC).", "PBEsol forces in two fields along the normal in VASP, after a rough warm-up in PBEsol (132 atoms): 348 s on 16 vCPUs (AMD EPYC)."]}